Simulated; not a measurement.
{"formula": "SrTiN2", "space_group": "P4/nmm", "property": "point defect", "of": {"defect": "Al on Ti's site"}, "method": {"name": "r²SCAN supercell at one k-point, searched from several starting structures in PBEsol, relaxed in VASP, given its energies by single points in our DFT code, corrected for its size, and set against HSE06's band edges", "program": "VASP 6.6.1 for the supercells' structures, with our DFT code for their energies, our DFT code for the band edges and the permittivity, and pydefect 0.10.1 for the correction", "known_error": "Twenty-four acceptors' levels were 0.26 eV from measured ones on average, and mostly too deep, and localised holes were up to 0.8 eV too deep; formation energies were 0.5 eV off for Schottky and Frenkel pairs, nearly all in halides, and a like calculation of neutral oxygen vacancies was 0.8 eV off. All those tests but the oxygen vacancies' had VASP's energies for the supercells, and not our DFT code's. The cells weren't relaxed again in our DFT code, which would usually change the energies only slightly."}, "notes": ["Charges from +1 to −1 were calculated, in a supercell of 64 atoms whose images lie 10.9 Å apart. There, at one mean-value k-point, away from Γ, VASP relaxed ten defect structures with PBEsol, and then, with r²SCAN, the best at each charge that the defect held. A relaxation stops, often at its first step in the second functional, once it is predicted to gain under 4 meV more in the first or 8 meV in the second, and that gain is counted. One that runs out of steps may have up to 50 meV left. The size correction (after Kumagai and Oba) uses a static permittivity of 19 to 28 by axis.", "N₂ is taken as no richer than at 1000 K and 1 bar, and all else is at 0 K.", "Only the nearest neighbours are listed, so longer bonds may be left out.", "The remaining notes are on the crystal's structure and ground state.", "The gap in r²SCAN is typically 20 to 30% too narrow, by our tests."], "caution": "Some of these results are doubtful; see the notes after them.", "values": {"host_band_gap_eV": 1.96, "stable_charges": null, "transition_levels": [{"charges": "0/-1", "above_valence_band_eV": null, "below_conduction_band_eV": null}], "formation_energy_with_fermi_level_at_valence_band_top_eV": {"+1": null, "0": 1.86, "-1": 2.37}, "formation_energy_with_fermi_level_in_mid_gap_eV": 1.39, "growth_for_these_energies": {"favours_the_defect": "most", "chemical_potentials_from_elements_at_0_K_eV": {"Al": -2.23, "Ti": -3.59}, "in_equilibrium_with": ["N₂ gas at 1000 K and 1 bar", "solid Sr₃Al₃N₅ from the Materials Project"]}, "unpaired_electrons": {"0": 1, "-1": 0}}, "structure": {"origin_choice": 2, "cell": {"a": 3.879, "c": 7.706}, "sites": [["Sr", "2c", 0.25, 0.25, 0.3382], ["Ti", "2c", 0.25, 0.25, 0.9133], ["N", "2a", 0.75, 0.25, 0], ["N", "2c", 0.25, 0.25, 0.6765]], "relaxed_in": "r²SCAN", "starting_structure": "a calculated one from the Materials Project"}, "ground_state": {"method": "r²SCAN", "program": "our DFT code", "energy_above_hull_meV_per_atom": 0, "magnetic_order": "none"}, "notes_on_the_results": {"notes": ["Aligned by the mean electrostatic potential, HSE06's valence-band top lies 0.46 eV below r²SCAN's, and its conduction-band bottom 0.32 eV above r²SCAN's, whose gap is 1.17 eV with the supercell's settings. Unless it is said below, a deep level stays put while those edges move, so its depth changes by that edge's shift.", "The formation energies and levels are from single points in our DFT code with r²SCAN, at the same k-point, on the structures that VASP relaxed: the perfect cell's and the defect's at charges of +1 and −1, and also as the trapped hole distorts it. The elements' energies are our DFT code's too, as the chemical potentials are. The structures, the spins, the orbitals that decide which states count and the relaxation that follows a capture are VASP's. So are r²SCAN's own gap and band edges above.", "At the level (0/−1) the hole is localised on a single N (one with 1 Al and 5 Sr neighbours), though it is at the point of spreading. Its energy is taken from the orbital that it empties, in the distorted cell with that orbital filled, since r²SCAN would spread it out, and moves with the valence-band top from r²SCAN to HSE06. It isn't known whether the defect can turn positive, since no starting structure put a second hole into the first one's distortion.", "At a charge of −1, it has 5 N at 1.87 to 2.03 Å, where Ti had 5 N at 1.82 to 2.05 Å. At a charge of 0 the defect has the localised hole. 61% of its orbital is on one N. The N's bond to Al, of 1.87 Å, lengthens by 0.07 Å, and its 5 bonds to Sr, of 2.49 to 2.68 Å, lengthen by between 0.09 and 0.12 Å.", "At a charge of +1 it or the atoms near it can rearrange, but the best such structure that was found didn't come out stable: it has 5 N at 1.84 to 1.97 Å, where Ti had 5 N at 1.82 to 2.05 Å, and 2 N atoms have moved 0.8 to 0.9 Å off their sites, and two N have formed a bond of 1.64 Å.", "At a charge of 0 the defect can capture an electron from the conduction-band bottom, which frees 1.45 eV. Its luminescence isn't settled, since no structure was found in which the atoms are at rest and the carrier is still tightly trapped in the same way.", "With two or more holes, this defect may have a lower structure than the search found, since the atoms around it can then bond or move in more ways than were tried. So the values that this is likeliest to change aren't given, and the others are for the structures that were found."]}, "run_times": {"this_property": ["Our DFT code, r²SCAN single point, 5 runs: from 4 s (8 atoms, 72 k-points) to 36 s (64 atoms, 1 k-point, charged cell) on 4 vCPUs, summing to 2.1 min.", "Our DFT code, HSE06 single point with band energies (8 atoms, 128 k-points, bands at 4 k-points): 36 s on 16 vCPUs (Intel Xeon).", "Our DFT code, r²SCAN single point with band energies, 2 runs (8 atoms, 216 k-points): 6 s (bands at 4 k-points) and 8 s (bands at 18 k-points) on 4 vCPUs (Intel Xeon).", "Our DFT code, r²SCAN DFPT Γ-point phonons, permittivity and Born charges with their ground state (8 atoms, 192 k-points, further k-points of its own for the field's response): 53 s on 4 vCPUs (Intel Xeon 6975P-C).", "pydefect, finite-size charge corrections, 14 runs: 2 to 3 s each on 4 vCPUs, summing to 30 s.", "Its runs, timed or not, include those on the perfect crystal, and any on an element, but not those behind its hull of competing phases."]}}